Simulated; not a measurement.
{"formula": "Cs2UO2Br4", "space_group": "P2_1/c", "property": "infrared spectrum", "method": {"name": "r²SCAN+rVV10, from the harmonic vibrations at Γ and the Born charges, with the response to a field in r²SCAN", "program": "dft", "known_error": "In our tests of r²SCAN on 200 measured infrared and Raman lines of 41 crystals, half of the frequencies were within 1.6% and nine in ten within 7%, soft ones worst, but no intensity was compared with a measurement."}, "notes": ["By symmetry, the optical modes are 12Ag + 12Bg, seen in Raman spectra alone; and 14Au + 13Bu, seen in infrared spectra alone.", "Only a few kinds of bond are examined in naming a mode's motion, so it may also stretch others.", "The lines are at their harmonic, transverse frequencies. Stability away from Γ wasn't calculated. Intensities are areas, averaged over directions and for a mole of the formula as it's written. A relative one has the largest as 100, and is null where symmetry forbids the line. Brackets give the direction of the field that is absorbed. Only the main shares of the kinetic energy are given.", "In our test on UO₂F₂, two programs' U–O stretches differed by 5 to 7%.", "The values leave out spin–orbit coupling.", "The remaining notes are on the crystal's structure and ground state.", "Where empty 5f levels set the gap, that in r²SCAN+rVV10 can be far narrower than a hybrid functional's, and we haven't tested it against measurement.", "With spin–orbit coupling a gap in r²SCAN+rVV10 is usually too narrow, so it needn't be nearer the real one than the gap without."], "structure": {"cell": {"a": 6.372, "b": 9.68, "c": 9.862, "beta": 104.24}, "sites": [["Cs", "4e", 0.3258, 0.1186, 0.6628], ["U", "2a", 0, 0, 0], ["O", "4e", 0.2134, 0.1002, 0.963], ["Br", "4e", 0.1571, 0.0602, 0.2869], ["Br", "4e", 0.2576, 0.7404, 0.5279]], "relaxed_in": "r²SCAN+rVV10", "starting_structure": "a measured one from the Crystallography Open Database"}, "values": {"infrared_active_lines": 27, "strongest_line_cm-1": 916, "its_intensity_km_per_mol": 514, "total_intensity_km_per_mol": 1305, "highest_polar_longitudinal_frequency_cm-1": 933, "lines": [{"frequency_cm-1": 29, "symmetry": "Au (∥ b)", "relative_intensity": 0, "raman_active": false, "kinetic_energy": "Br 35%, U 31%, Cs 31%"}, {"frequency_cm-1": 30, "symmetry": "Bg", "relative_intensity": null, "raman_active": true, "kinetic_energy": "Br 73%, Cs 22%"}, {"frequency_cm-1": 32, "symmetry": "Ag", "relative_intensity": null, "raman_active": true, "kinetic_energy": "Cs 52%, Br 45%"}, {"frequency_cm-1": 34, "symmetry": "Au (∥ b)", "relative_intensity": 0, "raman_active": false, "kinetic_energy": "Cs 39%, U 34%, Br 23%"}, {"frequency_cm-1": 36, "symmetry": "Bu (⊥ b)", "relative_intensity": 0, "raman_active": false, "kinetic_energy": "U 43%, Br 31%, Cs 20%"}, {"frequency_cm-1": 38, "symmetry": "Bg", "relative_intensity": null, "raman_active": true, "kinetic_energy": "Br 68%, Cs 31%"}, {"frequency_cm-1": 42, "symmetry": "Ag", "relative_intensity": null, "raman_active": true, "kinetic_energy": "Br 56%, Cs 43%"}, {"frequency_cm-1": 45, "symmetry": "Ag", "relative_intensity": null, "raman_active": true, "kinetic_energy": "Br 50%, Cs 48%"}, {"frequency_cm-1": 46, "symmetry": "Au (∥ b)", "relative_intensity": 0, "raman_active": false, "kinetic_energy": "Br 54%, Cs 22%, U 21%"}, {"frequency_cm-1": 49, "symmetry": "Ag", "relative_intensity": null, "raman_active": true, "kinetic_energy": "Cs 55%, Br 43%"}, {"frequency_cm-1": 49, "symmetry": "Bg", "relative_intensity": null, "raman_active": true, "kinetic_energy": "Br 74%, Cs 23%"}, {"frequency_cm-1": 54, "symmetry": "Bu (⊥ b)", "relative_intensity": 3, "raman_active": false, "kinetic_energy": "Cs 58%, Br 25%"}, {"frequency_cm-1": 55, "symmetry": "Bg", "relative_intensity": null, "raman_active": true, "kinetic_energy": "Cs 81%, Br 18%"}, {"frequency_cm-1": 56, "symmetry": "Au (∥ b)", "relative_intensity": 3, "raman_active": false, "kinetic_energy": "Cs 54%, Br 34%"}, {"frequency_cm-1": 60, "symmetry": "Bu (⊥ b)", "relative_intensity": 3, "raman_active": false, "kinetic_energy": "Cs 48%, Br 46%"}, {"frequency_cm-1": 61, "symmetry": "Bg", "relative_intensity": null, "raman_active": true, "kinetic_energy": "Cs 87%"}, {"frequency_cm-1": 61, "symmetry": "Ag", "relative_intensity": null, "raman_active": true, "kinetic_energy": "Br 64%, Cs 35%"}, {"frequency_cm-1": 62, "symmetry": "Au (∥ b)", "relative_intensity": 0, "raman_active": false, "kinetic_energy": "Cs 58%, U 23%, Br 16%"}, {"frequency_cm-1": 63, "symmetry": "Bu (⊥ b)", "relative_intensity": 1, "raman_active": false, "kinetic_energy": "Cs 40%, Br 40%, U 17%"}, {"frequency_cm-1": 66, "symmetry": "Bu (⊥ b)", "relative_intensity": 6, "raman_active": false, "kinetic_energy": "Br 57%, Cs 33%"}, {"frequency_cm-1": 68, "symmetry": "Au (∥ b)", "relative_intensity": 1, "raman_active": false, "kinetic_energy": "Br 68%, Cs 17%"}, {"frequency_cm-1": 75, "symmetry": "Bu (⊥ b)", "relative_intensity": 0, "raman_active": false, "kinetic_energy": "Br 71%, U 17%"}, {"frequency_cm-1": 76, "symmetry": "Au (∥ b)", "relative_intensity": 0, "raman_active": false, "kinetic_energy": "Br 64%, Cs 29%"}, {"frequency_cm-1": 79, "symmetry": "Ag", "relative_intensity": null, "raman_active": true, "kinetic_energy": "Br 66%, Cs 31%"}, {"frequency_cm-1": 81, "symmetry": "Bg", "relative_intensity": null, "raman_active": true, "kinetic_energy": "Br 50%, Cs 46%"}, {"frequency_cm-1": 82, "symmetry": "Ag", "relative_intensity": null, "raman_active": true, "kinetic_energy": "Br 64%, Cs 35%"}, {"frequency_cm-1": 83, "symmetry": "Au (∥ b)", "relative_intensity": 2, "raman_active": false, "kinetic_energy": "Br 79%"}, {"frequency_cm-1": 83, "symmetry": "Bu (⊥ b)", "relative_intensity": 2, "raman_active": false, "kinetic_energy": "Br 59%, Cs 22%, U 16%"}, {"frequency_cm-1": 85, "symmetry": "Bg", "relative_intensity": null, "raman_active": true, "kinetic_energy": "Br 91%"}, {"frequency_cm-1": 95, "symmetry": "Bu (⊥ b)", "relative_intensity": 2, "raman_active": false, "kinetic_energy": "Br 67%, U 24%"}, {"frequency_cm-1": 95, "symmetry": "Au (∥ b)", "relative_intensity": 1, "raman_active": false, "kinetic_energy": "Br 59%, U 31%"}, {"frequency_cm-1": 141, "symmetry": "Ag", "relative_intensity": null, "raman_active": true, "kinetic_energy": "Br 99%", "motion": "stretches U–Br"}, {"frequency_cm-1": 154, "symmetry": "Bg", "relative_intensity": null, "raman_active": true, "kinetic_energy": "Br 99%", "motion": "stretches U–Br"}, {"frequency_cm-1": 165, "symmetry": "Bg", "relative_intensity": null, "raman_active": true, "kinetic_energy": "Br 99%", "motion": "stretches U–Br"}, {"frequency_cm-1": 166, "symmetry": "Ag", "relative_intensity": null, "raman_active": true, "kinetic_energy": "Br 98%", "motion": "stretches U–Br"}, {"frequency_cm-1": 170, "symmetry": "Au (∥ b)", "relative_intensity": 13, "raman_active": false, "kinetic_energy": "Br 64%, U 30%", "motion": "stretches U–Br"}, {"frequency_cm-1": 172, "symmetry": "Bu (⊥ b)", "relative_intensity": 8, "raman_active": false, "kinetic_energy": "Br 63%, U 30%", "motion": "stretches U–Br"}, {"frequency_cm-1": 175, "symmetry": "Au (∥ b)", "relative_intensity": 3, "raman_active": false, "kinetic_energy": "Br 65%, U 29%", "motion": "stretches U–Br"}, {"frequency_cm-1": 176, "symmetry": "Bu (⊥ b)", "relative_intensity": 18, "raman_active": false, "kinetic_energy": "Br 64%, U 29%", "motion": "stretches U–Br"}, {"frequency_cm-1": 186, "symmetry": "Bg", "relative_intensity": null, "raman_active": true, "kinetic_energy": "O 92%", "motion": "turns UO₂ groups"}, {"frequency_cm-1": 187, "symmetry": "Ag", "relative_intensity": null, "raman_active": true, "kinetic_energy": "O 90%", "motion": "turns UO₂ groups"}, {"frequency_cm-1": 189, "symmetry": "Ag", "relative_intensity": null, "raman_active": true, "kinetic_energy": "O 94%", "motion": "turns UO₂ groups"}, {"frequency_cm-1": 193, "symmetry": "Bg", "relative_intensity": null, "raman_active": true, "kinetic_energy": "O 92%", "motion": "turns UO₂ groups"}, {"frequency_cm-1": 241, "symmetry": "Bu (⊥ b)", "relative_intensity": 12, "raman_active": false, "kinetic_energy": "O 86%", "motion": "bends UO₂ groups"}, {"frequency_cm-1": 242, "symmetry": "Au (∥ b)", "relative_intensity": 12, "raman_active": false, "kinetic_energy": "O 86%", "motion": "bends UO₂ groups"}, {"frequency_cm-1": 249, "symmetry": "Bu (⊥ b)", "relative_intensity": 16, "raman_active": false, "kinetic_energy": "O 84%, U 15%", "motion": "bends UO₂ groups"}, {"frequency_cm-1": 253, "symmetry": "Au (∥ b)", "relative_intensity": 3, "raman_active": false, "kinetic_energy": "O 85%", "motion": "bends UO₂ groups"}, {"frequency_cm-1": 830, "symmetry": "Ag", "relative_intensity": null, "raman_active": true, "kinetic_energy": "O 100%", "motion": "stretches U–O symmetrically"}, {"frequency_cm-1": 831, "symmetry": "Bg", "relative_intensity": null, "raman_active": true, "kinetic_energy": "O 100%", "motion": "stretches U–O symmetrically"}, {"frequency_cm-1": 912, "symmetry": "Au (∥ b)", "relative_intensity": 44, "raman_active": false, "kinetic_energy": "O 88%", "motion": "stretches U–O antisymmetrically"}, {"frequency_cm-1": 916, "symmetry": "Bu (⊥ b)", "relative_intensity": 100, "raman_active": false, "kinetic_energy": "O 88%", "motion": "stretches U–O antisymmetrically"}]}, "ground_state": {"method": "r²SCAN+rVV10", "program": "dft", "energy_above_hull_meV_per_atom": 0, "magnetic_order": "none"}, "notes_on_the_results": {"notes": ["The Born charges, as means over directions and each element's atoms, are 1.37 for Cs, 4.07 for U, −1.24 for O and −1.08 for Br. A line's dipole needn't follow from the mean Born charges, since their principal values run from −2.34 to −0.64 for O and from −2.04 to −0.53 for Br."]}, "run_times": {"this_property": ["r²SCAN+rVV10 finite-difference Γ-point phonons with their ground state (18 atoms, 36 k-points): 64 min on 16 vCPUs (AMD EPYC).", "r²SCAN DFPT permittivity and Born charges with their ground state (18 atoms, 36 k-points, 4×4×4 k-mesh for the field's response in a reduced basis): 3.5 min on 16 vCPUs (AMD EPYC).", "Together these used 18 vCPU-hours."]}}